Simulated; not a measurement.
{"title": "an adsorbed TaCl₃ taking Cl from the terrace, and leaving as TaCl₄, on Ta(110) with 4 Cl on the cell's terrace", "sort": "a metal adatom's uptake of a ligand, and its desorption", "process": "chemical etching, by neutral molecules or atoms in a vacuum, with no ions, light or solvent", "equation": "*TaCl₃ + *Cl → TaCl₄(g)", "notation": "A star marks an atom or group that is bound to the metal, and (g) one molecule in the gas. The adatom is written with every ligand that touches it, whether or not that also touches the terrace.", "surface": "Ta(110), with one Ta adatom as *TaCl₃, and 4 further Cl on the terrace in each cell (3.3 per nm²). A learned potential relaxed 240 arrangements, and DFT 3 of the lowest that have just those ligands on the adatom, a further Cl near it and a whole terrace. The lowest that kept those ligands and the terrace in DFT is used, and another form may be lower.", "series": [{"series": "A metal's adatom takes a ligand from the terrace and desorbs (the element that it takes: Cl; the atoms of that element that it already has: 3; its other ligands, which are O atoms: 0; the atoms of that element on the cell's terrace: 4)", "what_changes": "the metal and its face", "here": "Ta on Ta(110)"}, {"series": "A metal's adatom takes a ligand from the terrace and desorbs (the metal and its face: Ta on Ta(110); the atoms of that element that it already has: 3; its other ligands, which are O atoms: 0; the atoms of that element on the cell's terrace: 4)", "what_changes": "the element that it takes", "here": "Cl"}, {"series": "A metal's adatom takes a ligand from the terrace and desorbs (the metal and its face: Ta on Ta(110); the element that it takes: Cl; its other ligands, which are O atoms: 0; the atoms of that element on the cell's terrace: 4)", "what_changes": "the atoms of that element that it already has", "here": 3}, {"series": "A metal's adatom takes a ligand from the terrace and desorbs (the metal and its face: Ta on Ta(110); the element that it takes: Cl; the atoms of that element that it already has: 3; its other ligands, which are O atoms: 0)", "what_changes": "the atoms of that element on the cell's terrace", "here": 4}], "method": {"slab": "The slab was cut from the bulk crystal, with 4 atomic layers. The lowest 2 are held at the bulk's places. For this record DFT relaxed all but the 32 held atoms of the slab's 72 (Ta₆₅Cl₇), in a periodic cell of 11.41 by 11.41 Å at 109° (1.23 nm²) that is 22.5 Å high.", "dft": "Plane-wave PAW DFT, with a cutoff of 510 eV (around which the plane waves fade out), a 3×3 mesh of k-points shifted from Γ by 0.5 and 0.5 of a step, Gaussian smearing of 0.2 eV and a dipole correction. Each gas is one molecule in a box, at the same cutoff. Structures were converged on r²SCAN+rVV10's own forces, to 0.03 eV/Å unless a doubt says otherwise, by our optimiser, in which a learned potential only chooses the next point. Each energy is then a single point with a search for lower electronic states, magnetic ones included. The values in rev-vdW-DF2 and RPBE are such single points on r²SCAN+rVV10's structures, and not those methods' own minima or saddles. RPBE has no dispersion term, so can put a state that dispersion binds, as it does a large adsorbed molecule, far too high.", "search": "Paths were searched with the potential PET-MAD (PET-MAD-S 1.6, learned from r²SCAN without spin), with D3(BJ) added. From 2 choices of reacting atoms it relaxed 376 poses with the bonds half made, tried to climb from 0 of them to saddles, and drove the bonds from 40 other starts, and found 40 paths, repeats included. The choices were of these sorts: with Cl pulled along the terrace; with Cl pulled off the terrace. 4 of the lowest paths were then tried in DFT. Each saddle has a negative curvature in DFT, and was followed down on both sides. A lower path, or another reaction altogether, may exist. Beside those counts, a second search from 40 new starts, with another learned potential, offered DFT two further paths. A further search with the first potential set a terrace's Cl down all around the group, and pulled it in from 4 places where it came to rest. That gave no path, or none that looked clearly better, for DFT to follow. Lastly, a learned potential tried 224 hops, turns and uptakes, in search of a lower route, with any minima that the terrace's symmetry or an exchange of like atoms relates taken as one. DFT sized 1 route, by a few steps of relaxation at new minima, and across the proposed modes of new saddles. The record gives the best that DFT then followed, with each saddle converged and followed down on both sides. Not every saddle's vibrations were calculated, and at those without, only a few directions were tested for a second negative curvature.", "zero_point_terms": "They are harmonic, from the vibrations of 8 atoms at and around the reacting bonds, with all the others held.", "warnings": "The optimiser's points go through the program's interface for dynamics, which can warn of a trajectory's energy whenever the search jumps to an unrelated structure. A real change of electronic state at a given structure shows against its single point, and is then listed as a doubt."}, "known_errors": ["This sort of step hasn't been checked against measurements. In a related check of 14 measured bonds of H, O, Cl and I atoms to metals, r²SCAN+rVV10 overbound by a mean 12% (28% in the four with a halogen), where RPBE erred by 5%.", "In 25 such steps whose site and path were searched again, from other seeds and harder, the barrier moved by a mean 0.09 eV (16%). It fell by 0.1 to 0.2 eV in four, and rose by 0.1 to 0.5 eV in six. ", "Energies are electronic ones, extrapolated to no smearing, with no zero-point, thermal or entropy terms and no spin–orbit coupling. They hold for this slab and coverage, and the slab's size wasn't varied for this case.", "The adatom stands for one that a step edge, an ion or earlier etching has supplied, and the cost of making it isn't included. Real metals often etch through a thicker reacted layer, or as dimers and trimers, which weren't calculated."], "doubts": ["The leaving molecule has an open shell, for which semilocal DFT without spin–orbit coupling is less sure. That bears only on the energies to the gas.", "Some of these results are doubtful; see the notes after them."], "reacting_bonds": {"mechanism_searched": "The adatom binds one more Cl, which may also stay bound to the terrace. The path ends at the adsorbed TaCl₄, if that has a minimum, and the desorption is then given only as an energy.", "bonds_to_form": ["Ta65–Cl69"], "bonds_free_to_break_or_stay": ["Ta51–Cl69", "Ta55–Cl69", "Ta56–Cl69"]}, "outcome": "4 saddles were found on the path. The step's largest rise is from the surface before the step to the products apart. At the path's end the new ligand is on 3 terrace atoms.", "values": [{"quantity": "barrier", "definition": "The energy of saddle 4 less that of the surface before the step. It's the path's largest rise from a minimum to a later saddle.", "eV": {"r²SCAN+rVV10": 0.82, "rev-vdW-DF2": 0.76, "RPBE": 0.64}, "agreement": "The slab's 2 methods with dispersion span 0.06 eV, or 7% of r²SCAN+rVV10's value.", "zero_point_term_to_add_eV": {"r²SCAN+rVV10": -0.01}}, {"quantity": "reverse barrier", "definition": "The energy of saddle 4 less that of the path's end. It's the largest such rise on the way back from the path's end, from a minimum that has the new bond, and before any clearly lower one that lacks it.", "eV": {"r²SCAN+rVV10": 0.06, "rev-vdW-DF2": 0.06, "RPBE": 0.06}, "agreement": "The slab's 2 methods with dispersion span 0.00 eV.", "zero_point_term_to_add_eV": {"r²SCAN+rVV10": -0.01}}, {"quantity": "largest rise", "definition": "Each method's own largest rise from one state to a later one, between the reactants and the products, among the states that it calculated. In r²SCAN+rVV10 it's from the surface before the step to the products apart.", "eV": {"r²SCAN+rVV10": 5.44, "rev-vdW-DF2": 4.9, "RPBE": 2.68}, "agreement": "The slab's 2 methods with dispersion span 0.54 eV, or 10% of r²SCAN+rVV10's value.", "zero_point_term_to_add_eV": {"r²SCAN+rVV10": -0.03}}, {"quantity": "reaction energy", "definition": "The energy of the products apart less that of the surface before the step. It's negative where the step releases energy. The surface after is the lowest of 3 relaxed forms.", "eV": {"r²SCAN+rVV10": 5.44, "rev-vdW-DF2": 4.9, "RPBE": 2.68}, "agreement": "The slab's 2 methods with dispersion agree on the sign, and span 0.54 eV, or 10% of r²SCAN+rVV10's value. RPBE, without dispersion, has the same sign as r²SCAN+rVV10.", "zero_point_term_to_add_eV": {"r²SCAN+rVV10": -0.03}}, {"quantity": "reaction energy before anything leaves", "definition": "The energy of the path's end less that of the surface before the step. The path's end may not be the adsorbed product's lowest form.", "eV": {"r²SCAN+rVV10": 0.76, "rev-vdW-DF2": 0.7, "RPBE": 0.57}, "agreement": "The slab's 2 methods with dispersion agree on the sign, and span 0.06 eV, or 8% of r²SCAN+rVV10's value. RPBE, without dispersion, has the same sign as r²SCAN+rVV10.", "zero_point_term_to_add_eV": {"r²SCAN+rVV10": 0.0}}, {"quantity": "desorption energy of what leaves", "definition": "The energy of the products apart less that of the path's end. It includes the surface's relaxation afterwards, and no barrier to it was searched for. The path's end may not be the adsorbed product's lowest form.", "eV": {"r²SCAN+rVV10": 4.68, "rev-vdW-DF2": 4.2, "RPBE": 2.1}, "agreement": "The slab's 2 methods with dispersion agree on the sign, and span 0.48 eV, or 10% of r²SCAN+rVV10's value. RPBE, without dispersion, has the same sign as r²SCAN+rVV10.", "zero_point_term_to_add_eV": {"r²SCAN+rVV10": -0.02}}, {"quantity": "reaction energy to the lowest adsorbed product found", "definition": "The energy of the lowest adsorbed product of a separate search, to which no path is given, less that of the surface before the step. In it the adatom is on 2 terrace atoms, and has Cl at 2.42 Å (on 1 terrace atom), Cl at 2.43 Å (on 1 terrace atom), Cl at 2.61 Å (on 3 terrace atoms) and Cl at 2.75 Å (on 3 terrace atoms).", "eV": {"r²SCAN+rVV10": 0.45, "rev-vdW-DF2": 0.35, "RPBE": 0.19}, "agreement": "The slab's 2 methods with dispersion agree on the sign, and span 0.10 eV, or 22% of r²SCAN+rVV10's value. RPBE, without dispersion, has the same sign as r²SCAN+rVV10."}, {"quantity": "desorption energy from the lowest adsorbed product found", "definition": "The energy of the products apart less that of this adsorbed product. No barrier to it was searched for.", "eV": {"r²SCAN+rVV10": 4.99, "rev-vdW-DF2": 4.55, "RPBE": 2.49}, "agreement": "The slab's 2 methods with dispersion agree on the sign, and span 0.44 eV, or 9% of r²SCAN+rVV10's value. RPBE, without dispersion, has the same sign as r²SCAN+rVV10."}], "rate_constants": {"about": "log₁₀ of rates in s⁻¹ over one saddle at one site, by harmonic transition-state theory. Each takes its method's energies, and r²SCAN+rVV10's quantum vibrations of the atoms that the zero-point terms cover, with those under 50 cm⁻¹ raised to that. The spread is that of the methods with dispersion. It isn't the whole error, since tunnelling, other paths, anharmonic motion and the other atoms' entropy are left out. None is given where a barrier is too low for the theory, or from a molecule that the method binds by under 3kT. They haven't been checked against measurements, and aren't rates of growth or etching.", "tables": [{"of": "From the surface before the step over saddle 4. The products lie above this saddle, so the whole step can be far slower.", "rates": [{"celsius": 25, "log10_per_second": {"r²SCAN+rVV10": -0.7, "rev-vdW-DF2": 0.3, "RPBE": 2.3}, "spread_in_decades": 1.0}, {"celsius": 250, "log10_per_second": {"r²SCAN+rVV10": 5.2, "rev-vdW-DF2": 5.8, "RPBE": 6.9}, "spread_in_decades": 0.6}, {"celsius": 600, "log10_per_second": {"r²SCAN+rVV10": 8.4, "rev-vdW-DF2": 8.7, "RPBE": 9.4}, "spread_in_decades": 0.3}]}, {"of": "Backwards from the path's end over saddle 4.", "rates": [{"celsius": 25, "log10_per_second": {"r²SCAN+rVV10": 11.6, "rev-vdW-DF2": 11.6, "RPBE": 11.5}, "spread_in_decades": 0.0}, {"celsius": 250, "log10_per_second": {"r²SCAN+rVV10": 12.1, "rev-vdW-DF2": 12.0, "RPBE": 12.0}, "spread_in_decades": 0.1}, {"celsius": 600, "log10_per_second": {"r²SCAN+rVV10": 12.3, "rev-vdW-DF2": 12.3, "RPBE": 12.2}, "spread_in_decades": 0.0}]}]}, "notes": ["In the surface after the step the other adsorbed Cl atoms are in the lowest arrangement that was relaxed for this record, so the energies to the gas include their rearranging.", "rev-vdW-DF2's values are less sure, since the program warned of saddle 3, saddle 4 and the path's end (density in vacuum).", "RPBE's values are less sure, since the program warned of saddle 3, saddle 4 and the path's end (density in vacuum)."], "states": {"about": "All of these are r²SCAN+rVV10's, unless a key names another method. An atom's number is its place in the cell, and a bonded neighbour is any atom within about 1.3 times the sum of the covalent radii, which at a saddle can be a mere contact. Energies count from the surface before the step, with any arriving gas far away. An imaginary wavenumber is from DFT's curvature along a direction that the optimiser's model gave, so its size is a lower limit. Atoms' moments are Hirshfeld's. Where a molecule has no bound empty level, its LUMO is a state of its box. A d band's centre is taken from 10 eV below the Fermi level to 5 eV above. The dipole is the whole cell's, and is positive where its positive end is on top.", "in_order": [{"state": "the surface before the step", "is": "a minimum", "energy_eV": 0.0, "lengths_Å": {"Ta65–Cl69": 5.11, "Ta51–Cl69": 2.66, "Ta55–Cl69": 2.54, "Ta56–Cl69": 4.19}, "bonded_neighbours_Å": {"Ta51": "Cl69 2.66, 10 Ta at 2.75 to 3.33", "Ta55": "Cl69 2.54, 10 Ta at 2.69 to 3.45", "Ta56": "Cl66 2.69, 11 Ta at 2.81 to 3.34", "Ta65": "Cl66 2.35, Cl67 2.54, Cl68 2.63, Ta53 2.67, Ta52 2.69, Ta56 2.81, Ta49 3.39", "Cl69": "Ta55 2.54, Ta50 2.56, Ta51 2.66"}, "bader_charges_e": {"Ta51": 0.1, "Ta55": 0.08, "Ta56": 0.32, "Ta65": 0.64, "Cl69": -0.73}, "work_function_eV": 3.98, "d_band_centres_from_the_fermi_level_eV": {"Ta51": 0.66, "Ta55": 0.53, "Ta56": 0.55, "Ta65": 0.38}, "dipole_e_Å": 0.7}, {"state": "the path's start", "is": "a minimum", "energy_eV": 0.0, "lengths_Å": {"Ta65–Cl69": 5.11, "Ta51–Cl69": 2.66, "Ta55–Cl69": 2.54, "Ta56–Cl69": 4.19}}, {"state": "saddle 1", "is": "a saddle", "energy_eV": 0.42, "lengths_Å": {"Ta65–Cl69": 5.07, "Ta51–Cl69": 2.66, "Ta55–Cl69": 2.54, "Ta56–Cl69": 4.18}, "angles_deg": {"Ta51–Cl69–Ta65": 59, "Ta55–Cl69–Ta65": 76, "Ta56–Cl69–Ta65": 34}, "imaginary_wavenumber_per_cm": 67, "bonded_neighbours_Å": {"Ta51": "Cl69 2.66, 10 Ta at 2.75 to 3.31", "Ta55": "Cl69 2.54, 10 Ta at 2.75 to 3.43", "Ta56": "Cl66 2.64, 11 Ta at 2.81 to 3.35", "Ta65": "Cl66 2.35, Cl67 2.59, Cl68 2.60, Ta52 2.68, Ta53 2.68, Ta56 2.81, Ta49 3.39", "Cl69": "Ta55 2.54, Ta50 2.57, Ta51 2.66"}, "bader_charges_e": {"Ta51": 0.07, "Ta55": 0.13, "Ta56": 0.34, "Ta65": 0.62, "Cl69": -0.73}, "work_function_eV": 4.04, "dipole_e_Å": 0.66, "other_bonds_since_the_reactants": "Ta63–Cl71 and Ta64–Cl71 parted"}, {"state": "intermediate 1", "is": "a minimum", "energy_eV": 0.12, "lengths_Å": {"Ta65–Cl69": 5.07, "Ta51–Cl69": 2.61, "Ta55–Cl69": 2.56, "Ta56–Cl69": 4.17}, "other_bonds_since_the_reactants": "Ta55–Cl71 and Ta59–Cl72 formed, and Ta62–Cl72, Ta63–Cl71 and Ta64–Cl71 parted"}, {"state": "saddle 2", "is": "a saddle", "energy_eV": 0.61, "lengths_Å": {"Ta65–Cl69": 5.06, "Ta51–Cl69": 2.6, "Ta55–Cl69": 2.55, "Ta56–Cl69": 4.2}, "angles_deg": {"Ta51–Cl69–Ta65": 60, "Ta55–Cl69–Ta65": 78, "Ta56–Cl69–Ta65": 34}, "imaginary_wavenumber_per_cm": 85, "bonded_neighbours_Å": {"Ta51": "Cl69 2.60, 10 Ta at 2.77 to 3.33", "Ta55": "Cl69 2.55, Cl71 2.60, 10 Ta at 2.79 to 3.38", "Ta56": "Cl66 2.71, 11 Ta at 2.81 to 3.33", "Ta65": "Cl66 2.33, Cl67 2.57, Cl68 2.58, Ta53 2.67, Ta52 2.67, Ta56 2.84, Ta49 3.32", "Cl69": "Ta55 2.55, Ta50 2.58, Ta51 2.60"}, "bader_charges_e": {"Ta51": 0.11, "Ta55": 0.29, "Ta56": 0.35, "Ta65": 0.67, "Cl69": -0.72}, "work_function_eV": 4.03, "dipole_e_Å": 0.67, "other_bonds_since_the_reactants": "Ta55–Cl71 formed, and Ta60–Cl70, Ta63–Cl71 and Ta64–Cl71 parted"}, {"state": "intermediate 2", "is": "a minimum", "energy_eV": 0.28, "lengths_Å": {"Ta65–Cl69": 5.06, "Ta51–Cl69": 2.59, "Ta55–Cl69": 2.56, "Ta56–Cl69": 4.19}, "bonded_neighbours_Å": {"Ta51": "Cl69 2.59, 10 Ta at 2.76 to 3.36", "Ta55": "Cl69 2.56, Cl71 2.58, 10 Ta at 2.79 to 3.35", "Ta56": "Cl66 2.74, 11 Ta at 2.80 to 3.36", "Ta65": "Cl66 2.33, Cl67 2.53, Cl68 2.59, Ta53 2.67, Ta52 2.68, Ta56 2.85, Ta49 3.30", "Cl69": "Ta55 2.56, Ta50 2.59, Ta51 2.59"}, "bader_charges_e": {"Ta51": 0.11, "Ta55": 0.27, "Ta56": 0.34, "Ta65": 0.68, "Cl69": -0.72}, "work_function_eV": 4.0, "dipole_e_Å": 0.69, "other_bonds_since_the_reactants": "Ta55–Cl71, Ta58–Cl70, Ta59–Cl72 and Ta62–Cl70 formed, and Ta60–Cl70, Ta62–Cl72, Ta63–Cl71 and Ta64–Cl71 parted"}, {"state": "saddle 3", "is": "a saddle", "energy_eV": 0.81, "lengths_Å": {"Ta65–Cl69": 3.79, "Ta51–Cl69": 2.46, "Ta55–Cl69": 2.53, "Ta56–Cl69": 3.18}, "angles_deg": {"Ta51–Cl69–Ta65": 91, "Ta55–Cl69–Ta65": 110, "Ta56–Cl69–Ta65": 47}, "imaginary_wavenumber_per_cm": 66, "bonded_neighbours_Å": {"Ta51": "Cl69 2.46, 10 Ta at 2.78 to 3.44", "Ta55": "Cl69 2.53, Cl71 2.63, 10 Ta at 2.75 to 3.35", "Ta56": "11 Ta at 2.76 to 3.44", "Ta65": "Cl66 2.31, Cl67 2.52, Cl68 2.62, Ta53 2.65, Ta52 2.80, Ta56 2.85, Ta49 3.33", "Cl69": "Ta51 2.46, Ta55 2.53"}, "bader_charges_e": {"Ta51": 0.16, "Ta55": 0.28, "Ta56": 0.23, "Ta65": 0.83, "Cl69": -0.69}, "moments_muB": {"cell": 0.34, "Ta51": 0.0, "Ta55": 0.0, "Ta56": 0.03, "Ta65": 0.43, "Cl69": 0.0}, "work_function_eV": 4.37, "dipole_e_Å": 0.43, "other_bonds_since_the_reactants": "Ta55–Cl71, Ta58–Cl70, Ta59–Cl72 and Ta62–Cl70 formed, and Ta50–Cl69, Ta56–Cl66, Ta60–Cl70, Ta62–Cl72, Ta63–Cl71 and Ta64–Cl71 parted"}, {"state": "intermediate 3", "is": "a minimum", "energy_eV": 0.76, "lengths_Å": {"Ta65–Cl69": 3.36, "Ta51–Cl69": 2.5, "Ta55–Cl69": 2.56, "Ta56–Cl69": 2.71}, "other_bonds_since_the_reactants": "Ta55–Cl71, Ta58–Cl70, Ta59–Cl72 and Ta62–Cl70 formed, and Ta50–Cl69, Ta56–Cl66, Ta60–Cl70, Ta62–Cl72, Ta63–Cl71 and Ta64–Cl71 parted"}, {"state": "saddle 4", "is": "a saddle", "energy_eV": 0.82, "lengths_Å": {"Ta65–Cl69": 2.91, "Ta51–Cl69": 2.53, "Ta55–Cl69": 2.85, "Ta56–Cl69": 2.62}, "angles_deg": {"Ta51–Cl69–Ta65": 115, "Ta55–Cl69–Ta65": 128, "Ta56–Cl69–Ta65": 62}, "imaginary_wavenumber_per_cm": 76, "bonded_neighbours_Å": {"Ta51": "Cl69 2.53, 10 Ta at 2.73 to 3.50", "Ta55": "Cl71 2.61, Cl69 2.85, 10 Ta at 2.77 to 3.36", "Ta56": "Cl69 2.62, 11 Ta at 2.78 to 3.50", "Ta65": "Cl66 2.33, Cl67 2.54, Cl68 2.56, Cl69 2.91, Ta53 2.64, Ta52 2.79, Ta56 2.88, Ta49 3.28", "Cl69": "Ta51 2.53, Ta56 2.62, Ta55 2.85, Ta65 2.91, Ta52 3.06"}, "bader_charges_e": {"Ta51": 0.04, "Ta55": 0.16, "Ta56": 0.26, "Ta65": 0.96, "Cl69": -0.72}, "moments_muB": {"cell": 0.28, "Ta51": 0.0, "Ta55": 0.0, "Ta56": 0.01, "Ta65": 0.26, "Cl69": 0.01}, "work_function_eV": 4.51, "dipole_e_Å": 0.34, "other_bonds_since_the_reactants": "Ta52–Cl69, Ta55–Cl71, Ta58–Cl70, Ta59–Cl72 and Ta62–Cl70 formed, and Ta50–Cl69, Ta56–Cl66, Ta60–Cl70, Ta62–Cl72, Ta63–Cl71 and Ta64–Cl71 parted"}, {"state": "the path's end", "is": "a minimum", "energy_eV": 0.76, "lengths_Å": {"Ta65–Cl69": 2.56, "Ta51–Cl69": 2.57, "Ta55–Cl69": 3.38, "Ta56–Cl69": 2.66}, "bonded_neighbours_Å": {"Ta51": "Cl69 2.57, 10 Ta at 2.74 to 3.43", "Ta55": "Cl71 2.56, 10 Ta at 2.73 to 3.40", "Ta56": "Cl69 2.66, 11 Ta at 2.80 to 3.43", "Ta65": "Cl66 2.33, Cl67 2.54, Cl68 2.55, Cl69 2.56, Ta53 2.65, Ta52 2.79, Ta56 2.91, Ta49 3.28", "Cl69": "Ta65 2.56, Ta51 2.57, Ta56 2.66, Ta52 2.73"}, "bader_charges_e": {"Ta51": 0.03, "Ta55": 0.08, "Ta56": 0.27, "Ta65": 1.04, "Cl69": -0.74}, "work_function_eV": 4.5, "dipole_e_Å": 0.35, "other_bonds_since_the_reactants": "Ta52–Cl69, Ta55–Cl71, Ta58–Cl70, Ta59–Cl72 and Ta62–Cl70 formed, and Ta50–Cl69, Ta56–Cl66, Ta60–Cl70, Ta62–Cl72, Ta63–Cl71 and Ta64–Cl71 parted"}, {"state": "the surface after the step", "is": "a minimum", "bonded_neighbours_Å": {"Ta51": "Cl72 2.52, 10 Ta at 2.77 to 3.53", "Ta55": "Cl70 2.76, 10 Ta at 2.77 to 3.31", "Ta56": "10 Ta at 2.78 to 3.40"}, "bader_charges_e": {"Ta51": 0.09, "Ta55": 0.04, "Ta56": -0.12}, "work_function_eV": 4.57, "dipole_e_Å": 0.32}, {"state": "the leaving gas", "is": "a molecule of TaCl₄", "lengths_Å": {"Ta65–Cl69": 2.27}, "bonded_neighbours_Å": {"Ta65": "Cl68 2.27, Cl69 2.27, Cl66 2.27, Cl67 2.27", "Cl69": "Ta65 2.27"}, "bader_charges_e": {"Ta65": 2.19, "Cl69": -0.55}, "moments_muB": {"molecule": 1.0, "Ta65": 0.79}, "homo_lumo_gap_eV": {"r²SCAN+rVV10": 1.09}}]}, "structures": {"about": "Positions in Å of the reacting groups and the atoms that hold them, with the vacuum along +z. The minima and saddles are r²SCAN+rVV10's. The slab is periodic in its plane, so two bonded atoms may be printed a cell apart.", "the path's start": "Ta49 3.72 5.40 12.99; Ta50 2.77 8.02 12.92; Ta51 5.69 0.00 12.90; Ta52 4.80 2.60 12.89; Ta53 6.72 5.40 12.87; Ta54 5.75 8.12 12.92; Ta55 8.65 0.01 12.93; Ta56 7.65 2.69 12.97; Ta64 1.96 2.77 12.89; Ta65 6.03 3.87 14.93; Cl66 7.87 2.58 15.64; Cl67 3.49 3.68 14.98; Cl68 5.26 6.38 14.88; Cl69 7.26 -1.09 14.76", "saddle 1": "Ta49 3.72 5.45 12.97; Ta50 2.74 8.03 12.93; Ta51 5.71 0.02 12.88; Ta52 4.78 2.61 12.87; Ta53 6.72 5.39 12.87; Ta54 5.76 8.11 12.91; Ta55 8.64 -0.01 12.93; Ta56 7.64 2.69 12.98; Ta64 1.92 2.67 12.86; Ta65 5.97 3.84 14.92; Cl66 7.81 2.55 15.62; Cl67 3.38 3.68 14.89; Cl68 5.25 6.34 14.90; Cl69 7.24 -1.06 14.77", "saddle 2": "Ta49 3.72 5.44 12.96; Ta50 2.77 8.06 12.95; Ta51 5.70 0.00 12.90; Ta52 4.77 2.61 12.87; Ta53 6.70 5.38 12.87; Ta54 5.73 8.08 12.86; Ta55 8.64 -0.04 13.02; Ta56 7.62 2.73 13.00; Ta64 1.89 2.70 12.83; Ta65 5.89 3.89 14.93; Cl66 7.66 2.59 15.71; Cl67 3.33 3.70 14.87; Cl68 5.22 6.39 14.88; Cl69 7.13 -1.01 14.83", "saddle 3": "Ta49 3.70 5.40 12.94; Ta50 2.84 8.07 12.85; Ta51 5.67 -0.07 12.96; Ta52 4.75 2.59 12.87; Ta53 6.71 5.42 12.86; Ta54 5.74 8.13 12.87; Ta55 8.61 -0.04 13.02; Ta56 7.57 2.80 12.97; Ta64 1.89 2.74 12.85; Ta65 5.94 4.01 14.97; Cl66 7.46 3.44 16.61; Cl67 3.44 3.67 14.91; Cl68 5.13 6.49 14.81; Cl69 7.04 0.38 14.95", "saddle 4": "Ta49 3.73 5.41 12.96; Ta50 2.84 8.11 12.88; Ta51 5.68 -0.10 12.91; Ta52 4.76 2.58 12.87; Ta53 6.72 5.44 12.84; Ta54 5.72 8.14 12.88; Ta55 8.55 -0.03 13.01; Ta56 7.61 2.81 12.92; Ta64 1.90 2.72 12.86; Ta65 5.96 4.02 14.93; Cl66 7.33 4.00 16.82; Cl67 3.45 3.66 14.90; Cl68 5.18 6.46 14.84; Cl69 6.72 1.22 14.79", "the path's end": "Ta49 3.73 5.41 12.96; Ta50 2.83 8.11 12.89; Ta51 5.69 -0.07 12.91; Ta52 4.74 2.62 12.89; Ta53 6.71 5.43 12.85; Ta54 5.72 8.13 12.87; Ta55 8.56 -0.07 12.94; Ta56 7.60 2.78 12.95; Ta64 1.88 2.72 12.87; Ta65 5.93 4.05 14.97; Cl66 7.33 4.22 16.82; Cl67 3.42 3.68 14.92; Cl68 5.18 6.48 14.86; Cl69 6.26 1.51 14.86"}, "notes_on_the_results": {"doubts": ["By intermediate 2, Ta58–Cl70 formed too. The equation doesn't show that, and the energies include it.", "The single point of saddle 3 has a force of 0.14 eV/Å, where the run that made its structure had 0.01. That run had no spin, and the single point has moments.", "The single point of intermediate 3 has a force of 0.12 eV/Å, where the run that made its structure had 0.01. That run had no spin, and the single point has moments.", "The program warned of the electronic state or energy of intermediate 3 (density in vacuum).", "The program warned of the electronic state or energy of saddle 4 (density in vacuum).", "The program warned of the electronic state or energy of the path's end (density in vacuum)."]}, "run_times": ["search for an adatom's site with the learned potential PET-MAD and D3(BJ), 2 runs (72 atoms): 378 to 392 s each on 16 vCPUs (AMD EPYC, Intel Xeon).", "r²SCAN+rVV10 relaxation, with the learned potential PET-MAD choosing the steps, 12 runs (67 to 72 atoms): 293 to 1,783 s each on 16 vCPUs (AMD EPYC, AMD EPYC 9755, Intel Xeon, Intel Xeon 6975P-C).", "r²SCAN+rVV10 single point, with a search for lower electronic states, 24 runs (67 to 72 atoms): 1,011 to 4,166 s each on 16 vCPUs (AMD EPYC, AMD EPYC 9755, Intel Xeon, Intel Xeon 6975P-C).", "r²SCAN+rVV10 relaxations of a molecule in the DFT code, from several shapes and spins (5 atoms): 334 s on 8 vCPUs (AMD EPYC).", "starts for a second search with the learned potential PET-MAD and D3(BJ), 2 runs (72 atoms): 229 s each on 8 vCPUs (AMD EPYC).", "searches for saddles and their ends with a learned potential, and not DFT, 7 runs (72 atoms): 6 to 80 s each on one shared H100.", "single points on a second search's paths with the learned potential PET-MAD and D3(BJ), 2 runs (72 atoms): 35 to 58 s each on 4 vCPUs (AMD EPYC).", "search for the step's paths with the learned potential PET-MAD and D3(BJ), 2 runs (72 atoms): 1,416 to 2,043 s each on 16 vCPUs (AMD EPYC).", "r²SCAN+rVV10 search for saddles and their ends in the DFT code, with the learned potential PET-MAD choosing the steps, 2 runs (72 atoms): 4,987 to 8,231 s each on 16 vCPUs (AMD EPYC, Intel Xeon 6975P-C).", "relaxations with the learned potential PET-MAD and D3(BJ) (67 atoms): 178 s on 8 vCPUs (Intel Xeon).", "r²SCAN+rVV10 relaxation of a molecule in the DFT code, with the learned potential PET-MAD choosing the steps, 2 runs (5 atoms): 173 to 329 s each on 8 vCPUs (Intel Xeon).", "r²SCAN+rVV10 single point of a molecule in the DFT code, with a search for lower electronic states, 2 runs (5 atoms): 95 to 97 s each on 8 vCPUs (Intel Xeon).", "rev-vdW-DF2 single point of a molecule in the DFT code, with a search for lower electronic states (5 atoms): 32 s on 8 vCPUs (AMD EPYC).", "RPBE single point of a molecule in the DFT code, with a search for lower electronic states (5 atoms): 25 s on 8 vCPUs (Intel Xeon).", "rev-vdW-DF2 single point, with a search for lower electronic states, 3 runs (72 atoms): 855 to 1,866 s each on 16 vCPUs (AMD EPYC, AMD EPYC 9755, Intel Xeon).", "RPBE single point, with a search for lower electronic states, 3 runs (72 atoms): 1,190 to 1,721 s each on 16 vCPUs (AMD EPYC 9755, Intel Xeon).", "rev-vdW-DF2 single points on 4 structures in the DFT code, with a search for lower electronic states (72 atoms): 2,175 s on 32 vCPUs (AMD EPYC 9755).", "RPBE single points on 4 structures in the DFT code, with a search for lower electronic states (72 atoms): 977 s on 32 vCPUs (AMD EPYC).", "r²SCAN+rVV10 force constants by finite differences in the DFT code, 10 runs (67 to 72 atoms): 1,161 to 5,809 s each on 16 vCPUs (AMD EPYC, AMD EPYC 9755, AMD EPYC 9R45, Intel Xeon).", "r²SCAN+rVV10 force constants by finite differences in the DFT code (5 atoms): 174 s on 8 vCPUs (AMD EPYC).", "rev-vdW-DF2 single point, with a search for lower electronic states (72 atoms): 626 s on 32 vCPUs (AMD EPYC 9755).", "RPBE single point, with a search for lower electronic states (72 atoms): 439 s on 32 vCPUs (AMD EPYC).", "search for paths from an adatom's other sides with the learned potential PET-MAD and D3(BJ) (72 atoms): 826 s on 16 vCPUs (AMD EPYC).", "relaxations with a learned potential, and not DFT (72 atoms): 1 s on one shared H100.", "r²SCAN+rVV10 rough relaxation of a proposed saddle across its mode in the DFT code, with the learned potential PET-MAD choosing the steps, 4 runs (72 atoms): 276 to 495 s each on 16 vCPUs (AMD EPYC 9755, Intel Xeon 6975P-C).", "r²SCAN+rVV10 rough relaxation of a proposed minimum in the DFT code, with the learned potential PET-MAD choosing the steps, 3 runs (72 atoms): 303 to 605 s each on 16 vCPUs (AMD EPYC 9755).", "rev-vdW-DF2 single points on 6 structures in the DFT code, with a search for lower electronic states (72 atoms): 4,021 s on 32 vCPUs (AMD EPYC 9755).", "RPBE single points on 6 structures in the DFT code, with a search for lower electronic states (72 atoms): 3,750 s on 32 vCPUs (AMD EPYC 9755)."]}